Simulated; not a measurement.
{"formula": "MoSeS", "space_group": "P-6m2", "property": "band gap under pressure", "method": {"name": "r²SCAN+rVV10, from cells of slightly less and more volume with the shape and atoms relaxed, at 0 K", "program": "dft", "known_error": "In our tests of r²SCAN on nine mostly stiff crystals without moments, the gap's dE/d ln V was on average 1.0 eV from the measured one and its dE/dP 7 meV per GPa, though a soft crystal's error per GPa can be many times that."}, "notes": ["Its molecules, chains or layers are only weakly bound to one another, so the modulus, and any slope per GPa, is rough."], "caution": "The crystal's structure or ground state is in some doubt; see the notes after the results.", "structure": {"cell": {"a": 3.237, "c": 12.767}, "sites": [["Mo", "1a", 0, 0, 0], ["Mo", "1d", "1/3", "2/3", 0.5], ["Se", "2g", 0, 0, 0.3683], ["S", "2h", "1/3", "2/3", 0.1203]], "relaxed_in": "r²SCAN+rVV10", "starting_structure": "a calculated one from the Materials Project"}, "values": {"gap_slope_with_pressure_meV_per_GPa": -26.9, "gap_slope_with_log_volume_eV": 1.07, "least_direct_gap_slope_with_log_volume_eV": -1.55, "hydrostatic_bulk_modulus_GPa": 39.8}, "ground_state": {"method": "r²SCAN+rVV10", "program": "dft", "energy_above_hull_meV_per_atom": 13, "band_gap_eV": 0.65, "magnetic_order": "none"}, "notes_on_the_results": {"notes": ["With 2% less and more volume (steps of 0.02 in ln V), and the shape and atoms relaxed, the pressure changes by +0.90 and −0.69 GPa, which is a bulk modulus of 39.8 GPa. Each 1% of volume changes a by 0.11% and c by 0.77%.", "The r²SCAN+rVV10 gap changes by −25 meV when squeezed and by +18 meV when stretched, so dE/d ln V is 1.07 eV and dE/dP is −26.9 meV per GPa.", "The least direct gap changes by +31 meV when squeezed and by −31 meV when stretched, so its dE/d ln V is −1.55 eV and its dE/dP is 39.0 meV per GPa.", "The remaining notes are on the crystal's structure and ground state.", "The crystal's relaxation moved far from the starting structure.", "The crystal's relaxation began in space group Amm2 with 6 atoms in the primitive cell, and ended within 0.03 Å of the higher symmetry of space group P-6m2.", "At its size, the gap in r²SCAN+rVV10 is typically 20 to 40% too narrow, by our tests, and can be under half the real one."]}, "run_times": {"this_property": ["r²SCAN+rVV10 relaxation in a fixed cell, 6 runs (6 atoms, 432 k-points): from 10 s (1 step) to 17 s (4 steps) on 16 vCPUs (AMD EPYC), summing to 77 s.", "r²SCAN+rVV10 single point with band energies, 3 runs (6 atoms): from 14 s (200 k-points, bands at 50 k-points) to 17 s (200 k-points, bands at 84 k-points) on 4 vCPUs (AMD EPYC), summing to 47 s.", "Together these used 24 vCPU-minutes."]}}